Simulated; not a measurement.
{"material": "amorphous Hf₅₃Al₃₉Ti₈ oxide", "nominal_atomic_percent": {"Al": 13.9, "Hf": 18.89, "O": 64.35, "Ti": 2.85}, "how_its_cells_were_made": "The learned potential PET-MAD-S 1.6 cooled 6 melts of about 100 atoms (starting temperature 4200 to 4500 K) at 92 to 98 K/ps, with its pressure corrected to DFT's, to 45% of their starting temperature, and then to 300 K in a few ps. VASP, in r²SCAN+rVV10 without spin, then relaxed each glass's atoms and volume at 0 K. Springs kept the hot anions from pairing. So fast a quench leaves more disorder than a real glass has, and the composition may really crystallise or unmix.", "cell": "Number 1 of 6. One cell's values scatter about the glass's.", "atoms_in_the_cell": {"Al": 14, "Hf": 19, "O": 65, "Ti": 3}, "structure": {"method": "A learned potential's quench, last relaxed in r²SCAN+rVV10 by our DFT code.", "cubic_cell_side_angstrom": 10.499, "positions_angstrom": {"Al": [[6.76, 0.55, 7.71], [2.12, 0.67, 0.52], [6.61, 10.39, 1.67], [4.67, 4.91, 5.65], [5.1, 0.18, 9.7], [0.12, 1.93, 9.18], [8.69, 3.65, 8.1], [1.61, 4.27, 4.3], [9.04, 5.34, 5.08], [7.88, 6.22, 7.98], [6.01, 9.97, 4.75], [2.18, 6.93, 8.35], [1.52, 6.25, 5.84], [6.8, 4.38, 3.19]], "Hf": [[3.91, 1.43, 6.61], [9.72, 10.19, 1.41], [4.34, 5.77, 2.39], [1.91, 9.1, 5.74], [7.34, 8.64, 9.5], [10.08, 9.38, 8.19], [6.9, 2.85, 5.68], [1.73, 4.07, 7.77], [1.71, 8.16, 2.67], [10.25, 7.19, 10.49], [7.05, 2.41, 10.37], [5.03, 7.8, 7.14], [4.77, 1.95, 2.76], [1.72, 0.94, 3.5], [8.93, 2.41, 3.0], [1.85, 3.99, 0.86], [8.14, 7.25, 2.42], [3.82, 8.24, 0.38], [4.85, 5.46, 9.43]], "O": [[3.65, 4.65, 0.6], [4.91, 3.18, 6.17], [6.42, 6.87, 8.86], [1.42, 7.4, 4.48], [4.22, 5.92, 4.31], [2.9, 5.27, 8.79], [6.39, 4.64, 4.96], [2.52, 9.63, 3.94], [0.48, 5.2, 10.32], [8.56, 4.28, 3.78], [3.76, 7.6, 8.97], [5.02, 6.67, 0.55], [2.13, 2.32, 6.83], [0.45, 0.76, 10.46], [9.0, 2.11, 5.26], [0.99, 8.14, 8.98], [10.19, 8.23, 1.93], [5.76, 9.32, 0.41], [8.1, 7.34, 0.39], [8.46, 4.99, 9.27], [2.67, 1.94, 1.72], [0.93, 2.68, 4.36], [7.03, 0.51, 9.53], [7.19, 7.36, 6.61], [10.37, 8.63, 6.33], [1.51, 10.07, 1.8], [9.02, 7.48, 8.55], [5.52, 1.36, 0.89], [3.55, 1.59, 4.32], [8.37, 4.88, 6.73], [4.94, 5.75, 7.2], [5.14, 3.87, 2.63], [10.18, 0.83, 3.01], [6.06, 0.81, 5.98], [0.88, 5.91, 7.48], [0.28, 5.17, 5.03], [4.93, 1.33, 8.34], [9.26, 9.39, 10.08], [9.45, 5.84, 1.66], [0.04, 0.79, 7.79], [3.12, 10.12, 6.86], [5.93, 3.83, 9.63], [1.64, 2.84, 9.57], [10.35, 3.26, 1.6], [3.43, 10.29, 10.29], [7.72, 9.54, 4.75], [2.71, 7.42, 6.68], [5.6, 0.06, 3.13], [5.05, 8.72, 5.43], [0.83, 0.36, 5.33], [2.58, 4.71, 5.79], [8.13, 9.75, 7.54], [9.06, 2.66, 9.72], [5.69, 9.41, 8.29], [3.65, 7.79, 2.36], [6.54, 6.08, 2.63], [2.21, 4.78, 2.74], [8.08, 1.09, 1.48], [1.83, 7.44, 0.71], [6.82, 2.36, 3.64], [7.88, 9.24, 2.12], [7.5, 2.35, 7.62], [7.71, 3.66, 1.46], [10.35, 3.22, 7.6], [8.77, 7.0, 4.48]], "Ti": [[0.16, 1.87, 6.06], [8.46, 8.39, 5.81], [9.27, 4.42, 0.56]]}}, "density": {"method": "The volume that VASP's r²SCAN+rVV10 gave after the learned potential's quench.", "known_error": "It was 4% from the measured density (root mean square) in 45 oxide glasses and dense films.", "g_per_cm3": 7.11}, "thermal_conductivity": {"method": "Calculated by the harmonic theory of Allen and Feldman, in r²SCAN+rVV10 without spin, by our plane-wave PAW DFT code. That relaxed the cell's atoms again at its volume, to 0.003 eV/Å, and found its force constants by perturbation theory, at 500 eV and Γ. They were interpolated to 4×4×4 wavevectors, with the long-ranged forces of the Born charges. A mode's diffusivity sums its couplings to the others by the heat flux, and we gave that sum's delta function a Gaussian's standard deviation of 1.3 meV, which is four spacings of the lower half of the modes. The modes have Bose–Einstein statistics, and the structure is frozen at every temperature. Anharmonicity, the long free paths of sound waves, any electrons' heat and a film's interfaces are left out.", "known_error": "It usually reads low, and it failed its check on films. For about 55 bulk oxide glasses at room temperature, it gave a median 0.8 of the measured value, and 0.65 to 1.1 for eight in ten. About a quarter of those were measured as diffusivities, which we multiplied by our own heat capacities. For 19 oxide and nitride films the median was 0.8 too, but that range was 0.5 to 1.6, and it predicted the changes between one laboratory's films no better than assuming none. In–Zn and In–Ga–Zn oxides read 0.45 to 0.75, and no oxide of Hf or Zr could be checked. Other temperatures are nearly unchecked, and the cold values can be much lower still, as Si₃N₄'s was at 100 K.", "at_300_k_w_per_m_k": 0.877, "along_x_y_and_z_at_300_k_w_per_m_k": [0.837, 0.884, 0.911], "by_temperature_w_per_m_k": {"100 K": 0.354, "150 K": 0.534, "200 K": 0.681, "250 K": 0.794, "300 K": 0.877, "400 K": 0.985, "500 K": 1.05, "600 K": 1.08}}, "dielectric_response": {"method": "Perturbation theory in r²SCAN+rVV10 by our DFT code, on a shifted 2×2×2 mesh, with the ions' part from the harmonic modes at Γ. One soft mode can dominate that part in a cell.", "known_error": "These weren't themselves checked against measurements. In 356 oxide cells both constants were a median 2% above those of a method in VASP, whose static constant erred by about 25% against measured oxides. That one was 1.6 to 1.8 times too high for five of nine films with much La or Zr, and only 0.4 to 0.6 of the four highest measured constants, those of Nb₂O₅, SrTa₂O₆, LaLuO₃ and a bismuth borate.", "electronic_dielectric_constant": 3.98, "static_dielectric_constant": 17.2, "mean_born_charges_e": {"Al": 3.0, "Hf": 4.9, "O": -2.29, "Ti": 4.49}}, "run_times": ["r²SCAN+rVV10 relaxation, perturbation theory with a field and Allen–Feldman sums in our DFT code (101 atoms): 632 s on 16 vCPUs (AMD EPYC)."]}